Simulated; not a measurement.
{"formula": "Rb2SiS3", "space_group": "C2/m", "property": "spin–orbit splittings at the band edges", "method": {"name": "r²SCAN with spin–orbit coupling", "program": "dft", "known_error": "In our tests on 11 semiconductors with no atom heavier than tellurium, r²SCAN's split-off energies were typically 5% under the measured ones (in Carrier and Wei, arXiv:cond-mat/0403409), while its gaps are usually too narrow, and its spin splittings have had only one test against measurement (Sakano et al., arXiv:1205.3005)."}, "notes": ["The bands, and so the gap, were made self-consistent with spin–orbit coupling, with no atom moved.", "The crystal has an inversion, which with time reversal keeps every level twofold, so no band's spins are split.", "Coordinates of k are in the reciprocal axes of the conventional cell.", "The remaining notes are on the crystal's structure and ground state.", "The gap in r²SCAN+rVV10 is typically 20 to 30% too narrow, by our tests."], "structure": {"cell": {"a": 13.145, "b": 6.821, "c": 9.48, "beta": 124.97}, "sites": [["Rb", "4i", 0.0809, 0, 0.3615], ["Rb", "4i", 0.303, 0, 0.1868], ["Si", "4i", 0.3844, 0, 0.8207], ["S", "4g", 0, 0.2627, 0], ["S", "4i", 0.2106, 0, 0.7773], ["S", "4i", 0.389, 0, 0.6059]], "relaxed_in": "r²SCAN+rVV10", "starting_structure": "a measured one from the Crystallography Open Database"}, "values": {"r²SCAN_gap_without_the_coupling_eV": 3.25, "r²SCAN_gap_with_the_coupling_eV": 3.25, "valence_top_at": "Γ", "conduction_bottom_at": "zone-boundary point k = (1, 0, −0.5)", "valence_spin_splitting_meV": 0, "valence_spin_splitting_coefficient_α_eV_Å": 0, "conduction_spin_splitting_meV": 0, "conduction_spin_splitting_coefficient_α_eV_Å": 0}, "ground_state": {"method": "r²SCAN+rVV10", "program": "dft", "energy_above_hull_meV_per_atom": 0, "magnetic_order": "none"}, "notes_on_the_results": {"notes": ["Without the coupling, neither edge is a threefold level that lies clear of the other bands, so no split-off energy is given."]}, "run_times": {"this_property": ["r²SCAN single point, 2 runs (12 atoms): 17 s (36 k-points) and 31 s (120 k-points) on 4 vCPUs (Intel Xeon).", "r²SCAN single point with band energies, 2 runs (12 atoms, 36 k-points): 11 s (bands at 11 k-points) and 15 s (bands at 69 k-points) on 16 vCPUs (Intel Xeon).", "r²SCAN+SOC single point with band energies (12 atoms, 36 k-points, with a search for the band edges over many further k-points): 11 s on 16 vCPUs (AMD EPYC).", "Together these used 13 vCPU-minutes."]}}